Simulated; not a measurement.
{"formula": "Li2Ba2Pb7(P4O13)2(P2O7)2", "space_group": "P-1", "property": "spin–orbit splittings at the band edges", "method": {"name": "r²SCAN with spin–orbit coupling", "program": "dft", "known_error": "In our tests on 11 semiconductors with no atom heavier than tellurium, r²SCAN's split-off energies were typically 5% under the measured ones (in Carrier and Wei, arXiv:cond-mat/0403409), while its gaps are usually too narrow, and its spin splittings have had only one test against measurement (Sakano et al., arXiv:1205.3005)."}, "notes": ["The bands, and so the gap, were made self-consistent with spin–orbit coupling, with no atom moved.", "The crystal has an inversion, which with time reversal keeps every level twofold, so no band's spins are split.", "Coordinates of k are in the reciprocal axes of the conventional cell.", "The remaining notes are on the crystal's structure and ground state.", "The gap in r²SCAN is typically 20 to 30% too narrow, by our tests.", "With spin–orbit coupling a gap in r²SCAN is usually too narrow, so it needn't be nearer the real one than the gap without."], "caution": "The crystal's structure or ground state is in some doubt; see the notes after the results.", "structure": {"cell": {"a": 7.452, "b": 7.808, "c": 15.532, "alpha": 80.38, "beta": 85.29, "gamma": 79.17}, "sites": [["Li", "2i", 0.0001, 0.4911, 0.3102], ["Ba", "2i", 0.1673, 0.0011, 0.2489], ["Pb", "1a", 0, 0, 0], ["Pb", "2i", 0.2364, 0.6394, 0.4963], ["Pb", "2i", 0.3906, 0.3079, 0.003], ["Pb", "2i", 0.4073, 0.6817, 0.7538], ["P", "2i", 0.0292, 0.5996, 0.8777], ["P", "2i", 0.1851, 0.0464, 0.5864], ["P", "2i", 0.2124, 0.6351, 0.1479], ["P", "2i", 0.2811, 0.2689, 0.4239], ["P", "2i", 0.3286, 0.0378, 0.8412], ["P", "2i", 0.3869, 0.2642, 0.6728], ["O", "2i", 0.0044, 0.1593, 0.603], ["O", "2i", 0.0342, 0.6524, 0.7792], ["O", "2i", 0.0492, 0.5829, 0.0987], ["O", "2i", 0.0964, 0.3914, 0.4261], ["O", "2i", 0.1042, 0.2615, 0.0775], ["O", "2i", 0.1503, 0.6407, 0.2419], ["O", "2i", 0.1628, 0.9741, 0.8176], ["O", "2i", 0.1969, 0.8518, 0.6131], ["O", "2i", 0.2196, 0.558, 0.9133], ["O", "2i", 0.2371, 0.8161, 0.0988], ["O", "2i", 0.2564, 0.082, 0.4872], ["O", "2i", 0.2551, 0.4302, 0.6452], ["O", "2i", 0.306, 0.0886, 0.9323], ["O", "2i", 0.3353, 0.2114, 0.3355], ["O", "2i", 0.3379, 0.0974, 0.6394], ["O", "2i", 0.3529, 0.2195, 0.7772], ["O", "2i", 0.3811, 0.4945, 0.1327], ["O", "2i", 0.4138, 0.7402, 0.3469], ["O", "2i", 0.4255, 0.3427, 0.4623], ["O", "2i", 0.4972, 0.0965, 0.172]], "relaxed_in": "r²SCAN", "starting_structure": "a measured one from the Crystallography Open Database"}, "values": {"r²SCAN_gap_without_the_coupling_eV": 4.58, "r²SCAN_gap_with_the_coupling_eV": 4.13, "valence_top_at": "zone-boundary point k = (0.5, 0.5, 0.5)", "conduction_bottom_at": "zone-boundary point k = (0.5, 0.5, 0.5)", "valence_spin_splitting_meV": 0, "valence_spin_splitting_coefficient_α_eV_Å": 0, "conduction_spin_splitting_meV": 0, "conduction_spin_splitting_coefficient_α_eV_Å": 0}, "ground_state": {"method": "r²SCAN", "program": "dft", "energy_above_hull_meV_per_atom": 0, "magnetic_order": "none"}, "notes_on_the_results": {"notes": ["Without the coupling, neither edge is a threefold level that lies clear of the other bands, so no split-off energy is given.", "The remaining notes are on the crystal's structure and ground state.", "The ground state's band edges weren't searched for again with spin–orbit coupling, so its gap with that may be too wide."]}, "run_times": {"this_property": ["r²SCAN+SOC single point with band energies (63 atoms, 12 k-points, with a search for the band edges over many further k-points): 96 s on 16 vCPUs (Intel Xeon)."]}}